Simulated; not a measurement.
{"formula": "PbS", "space_group": "Fm-3m", "property": "the electronic and static permittivities, Born charges and optical vibrations at Γ", "method": {"name": "the dielectric response, starting from the crystal as relaxed in r²SCAN0", "program": "our DFT code", "as_run": ["Our DFT code calculated the response to a field and the vibrations at Γ by perturbation theory in r²SCAN0, for the relaxed crystal."], "in_general": "Perturbation theory gives the electronic permittivity and, except in most magnets, the Born charges. Where it can't take the ground state's functional, another stands in. Harmonic vibrations give the ions' part. Against measurements, r²SCAN's electronic permittivity was typically 5% off (HSE06's 2%), at worst 31% high or 66% low, and the top frequency 3%. Across 120 crystals, r²SCAN's static permittivity was typically 4% off below 20, and 21% above. Our DFT code gives the electrons' response and force constants. A repeat uses VASP. Our own scripts take slopes where runs give only forces or Berry phases, impose symmetry and sum rules, find the modes, and apply Gonze and Lee's formulas."}, "notes": ["Our DFT code calculated the response to a field and the vibrations at Γ by perturbation theory in r²SCAN0, for the relaxed crystal."], "caution": "Some of these results are doubtful; see the notes after them.", "structure": {"cell": {"a": 5.956}, "sites": [["Pb", "4a", 0, 0, 0], ["S", "4b", 0.5, 0.5, 0.5]], "relaxed_in": "r²SCAN0", "starting_structure": "a measured one from the Crystallography Open Database"}, "values": {"electronic_permittivity": null, "static_permittivity": null, "refractive_index": null, "birefringence": null, "lowest_optical_vibration_at_Γ_in_cm⁻¹": null, "highest_vibration_at_Γ_without_the_longitudinal_shift_in_cm⁻¹": null, "highest_vibration_at_Γ_with_the_longitudinal_shift_in_cm⁻¹": null}, "notes_on_the_results": {"notes": ["This tool's values are printed only as calculated, and are too unsure to count as results. The response to a field didn't converge with the k-points of our usual mesh, nor with those of a finer one.", "Electronic permittivity ε∞, with the ions held: 11.74. Well below the gap and above the vibrations, the mean gives a refractive index of 3.427.", "Born charges in e, as means over directions: Pb +4.48, S −4.48.", "The static permittivity is too unsure to count as a result. A polar vibration, at 13i cm⁻¹, is too near zero to tell whether the crystal would distort, since for such a vibration a real frequency under 27 cm⁻¹ can't be told from an imaginary one. From the electrons and the real vibrations alone, the static permittivity would be 11.7.", "Optical vibrations at Γ, without the longitudinal shift, in cm⁻¹: 13i* (×3). Those marked * are infrared-active. With the field that a long polar wave brings, the highest frequency in any direction is 239 cm⁻¹."], "on_the_method": {"caveats": ["This tool's values are printed only as calculated, and are too unsure to count as results.", "The static permittivity is too unsure to count as a result. A polar vibration, at 13i cm⁻¹, is too near zero to tell whether the crystal would distort, since for such a vibration a real frequency under 27 cm⁻¹ can't be told from an imaginary one."]}}, "run_times": {"this_calculation": ["Our DFT code, r²SCAN0 DFPT Γ-point phonons with their ground state (2 atoms, 9×9×9 k-mesh): 81 s on 32 vCPUs (AMD EPYC).", "Our DFT code, r²SCAN0 single point (2 atoms, 5×5×5 k-mesh): 16 s on 16 vCPUs (Intel Xeon).", "Our DFT code, r²SCAN0 DFPT permittivity and Born charges with their ground state, 2 runs (2 atoms): 11 s (5×5×5 k-mesh) and 24 s (8×8×8 k-mesh) on 16 vCPUs (Intel Xeon).", "Our DFT code, r²SCAN DFPT permittivity and Born charges with their ground state, 2 runs (2 atoms): 7 s (8×8×8 k-mesh) and 33 s (9×9×9 k-mesh, 12×12×12 k-mesh for the field's response in a reduced basis, 16×16×16 k-mesh for the sum of the electric susceptibility) on 4 vCPUs (AMD EPYC).", "Together these used 59 vCPU-minutes."]}}